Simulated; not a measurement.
{"formula": "Rb3Th2PuSe6", "space_group": "C2/m", "property": "band gap", "method": {"name": "HSE06, without phonons or spin–orbit coupling", "program": "dft", "known_error": "In our tests HSE06 left no gap in two magnets that are measured to have one of about 1 eV or more."}, "notes": ["The calculation keeps the crystal's symmetry, so it could miss a gap that needs orbitals or charges to order, or atoms to pair.", "The remaining notes are on the crystal's structure and ground state.", "A partly filled 5f shell has several states in r²SCAN, and a calculation can end in one that is up to 0.1 eV per atom above the lowest, with another gap and another ranking of the magnetic orders. In our tests, r²SCAN's volumes for metals with moments on plutonium ran from 6% too small to 10% too large.", "The ground state's moments on plutonium are the spins alone, without the orbital moments that spin–orbit coupling brings. The real moments on plutonium, and their order, may be quite different, and in many such metals they vanish.", "DFT can miss strong correlation in the 5f bands of plutonium, so the real states at the Fermi level may be quite different.", "r²SCAN+rVV10 can give a metal moments that are too large, or that the real one lacks, and can choose the wrong order."], "structure": {"cell": {"a": 7.442, "b": 12.886, "c": 8.334, "beta": 107.31}, "sites": [["Rb", "2a", 0, 0, 0], ["Rb", "4g", 0, 0.3352, 0], ["Th", "4h", 0, 0.167, 0.5], ["Pu", "2d", 0, 0.5, 0.5], ["Se", "4i", 0.2295, 0, 0.7052], ["Se", "8j", 0.2382, 0.3308, 0.7063]], "relaxed_in": "r²SCAN+rVV10", "starting_structure": "a calculated one from the Alexandria database"}, "values": {"band_gap_eV": 0.0}, "ground_state": {"method": "r²SCAN+rVV10", "program": "dft", "energy_above_hull_meV_per_atom": 30, "band_gap_eV": 0.0, "band_gap_with_spin_orbit_eV": 0.0, "magnetic_order": "antiferromagnetic"}, "notes_on_the_results": {"notes": ["The remaining notes are on the crystal's structure and ground state.", "Spin–orbit coupling takes the ground state's density of states at the Fermi level from 0.30 to 0.40 per eV per atom."]}, "run_times": {"this_property": ["HSE06 single point with band energies, 2 runs (24 atoms, 12 k-points, bands at 9 k-points, spin-polarised): 21 to 23 min each on 32 vCPUs (Intel Xeon).", "PBEsol+U single point, 3 runs (24 atoms, 4 k-points, spin-polarised): 45 s to 2.0 min each on 4 vCPUs (Intel Xeon), summing to 3.6 min.", "PBEsol+U search for the lowest filling of the orbitals (24 atoms, 4 k-points, spin-polarised, light settings): 2.0 min on 4 vCPUs (Intel Xeon).", "Together these used 24 vCPU-hours."]}}